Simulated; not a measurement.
{"material": "Pm-3m ScAl₃(110) on C2/m Ti₈Se₃(20-1)", "family": "joints between two conductors", "design": {"substrate": "Ti8Se3", "film": "ScAl3", "fit": 1}, "method": "One abrupt interface between two stoichiometric slabs in vacuum, at 0 K, with the film strained to the substrate. Indices are on the axes of each space group's standard setting. Each crystal was relaxed beforehand in r²SCAN+rVV10 in VASP. The learned potential PET-MAD ranked its faces and endings, and with D3 chose the arrangement, and but for magnetic metals and some other magnets set the film's thinning and inner displacements and each slab's far face, which DFT holds as they are. r²SCAN+rVV10 in our DFT code (PAW, 480 eV, dipole correction) relaxed up to 6 Å on each side of the interface, and the same atoms of each slab alone, for up to three pairs of endings. The values are those of the pair with the highest work of separation less the cost of its two cuts, which is the potential's less what the bare slabs gain in DFT.", "check_against_measurements": {"summary": "The works were compared with published values for 30 pairs. The 6 pairs of solid elements, whose values rest on estimated surface energies, were 0.27 J/m² off (root mean square), but the 24 of a metal on a carbide, nitride or boride, mostly measured as liquid drops and then raised by 28% (the median by which the solid metals' calculated surface energies exceed their liquids' measured surface tensions), were 1.3 J/m² too high on average, and their differences hardly beat predicting none (1.15 against 1.26 J/m²). The work functions of 41 faces, nearly all of elements, were 0.31 eV off, and 0.11 eV too low on average. Works between other compounds, and the distance, are unchecked. About a fifth of the library was added after this comparison: most of its magnets, ordered alloys and semimetals, every crystal of over 24 atoms, and those with Pr, Nd or a noble gas.", "properties": {"work of separation": {"bar": "missed, with an error in a change of 1.18 J/m², against a bar of 0.45 and 1.44 for predicting no change", "least_change_taken_as_resolved": "1.45 J/m²"}, "contact potential": {"bar": "missed, with an error in a change of 0.41 eV, against a bar of 0.30 and 0.82 for predicting no change", "least_change_taken_as_resolved": "0.45 eV"}}}, "warnings": ["Only those faces of Ti₈Se₃ that have small cells were tried, so it may have one of lower energy.", "Nothing tests how far the two crystals would react in time, or whether this interface could be grown. Other faces, endings or oxygen contents can give very different values."], "caution": "Some of these results are doubtful; see the notes after them.", "substrate": {"formula": "Ti8Se3", "space_group": "C2/m", "lattice_lengths_A": [25.433, 3.429, 19.602], "face": "(20-1)", "cells_in_the_ending": 1, "outer_planes_before_relaxing": "Ti₂, Ti₂ at 0.6 Å, Ti at 0.9 Å, TiSe at 1.5 Å", "on_the_relaxed_bare_face": "each element's outermost atom lies at a depth of 0.0 Å for Ti and 1.0 Å for Se", "bare_work_function_eV": 3.69}, "film": {"formula": "ScAl3", "space_group": "Pm-3m", "lattice_lengths_A": [4.079, 4.079, 4.079], "face": "(110)", "cells_in_the_ending": 1, "outer_planes_before_relaxing": "Al₂, ScAl at 1.4 Å, Al₂ at 2.9 Å", "on_the_relaxed_bare_face": "each element's outermost atom lies at a depth of 0.0 Å for Al and 1.5 Å for Sc", "note": "The lattice lengths are the unstrained crystal's, and the bare levels the strained film's.", "bare_work_function_eV": 4.08}, "fit": "5 cells of ScAl₃(110) on 2 of Ti₈Se₃(20-1), with [1-1-1] along [010], in 114.8 Å² and 168 atoms; the film is strained by +1.3% and −3.6% in the plane and +0.5% along its normal", "values": {"work_of_separation_J_per_m2": 3.35, "shortest_distance_across_A": 2.5, "contact_potential_eV": 0.39}, "standard_errors": {}, "definitions": {"work_of_separation_J_per_m2": "The energy to part the interface into two relaxed slabs, with the film still strained.", "shortest_distance_across_A": "The shortest distance between an atom of the substrate and one of the film.", "contact_potential_eV": "The film's work function less the substrate's, on the bare faces that join."}, "search": ["the learned potential PET-MAD, with D3's dispersion, relaxed 48 placings of 6 pairs of endings, and has a work of separation of 3.70 J/m² for this one", "Ti₈Se₃ ends, before relaxing and in one cell of its face, in Ti₂, Ti₂ at 0.6 Å, Ti at 0.9 Å, TiSe at 1.5 Å", "ScAl₃ ends, before relaxing and in one cell of its face, in Al₂, ScAl at 1.4 Å, Al₂ at 2.9 Å"], "other_endings": ["in the same DFT with Ti₈Se₃ ending in Ti, Ti₂ at 0.4 Å, Ti at 0.7 Å, TiSe at 1.3 Å (the cut goes through a plane of Ti₂, and leaves it partly filled, with Ti), which ranks 0.36 J/m² behind: contact potential +0.26 eV and work of separation 3.07 J/m², with a bare work function of 3.82 eV for Ti₈Se₃ and Al–Ti nearest across (its joined cell's furthest atom, of Al, moved 2.04 Å; less sure, for a rearranged joined cell)", "in the same DFT with ScAl₃ ending in ScAl, Al₂ at 1.4 Å, ScAl at 2.9 Å, which ranks 0.46 J/m² behind: contact potential −0.10 eV and work of separation 2.89 J/m², with a bare work function of 3.59 eV for ScAl₃ and Al–Ti nearest across (its joined cell's furthest atom, of Al, moved 2.59 Å; less sure, for a rearranged joined cell)"], "bonding": "shortest distance across 2.50 Å (Al–Ti, the film's atom first); contacts within 1.17 times their covalent radii and 0.7 Å of both atoms' shortest: Al–Ti 40.1 per nm² at 2.50–3.19 Å, Sc–Ti 1.7 per nm² at 3.12–3.45 Å", "structure": {"cell_A": [[-6.857, 0.0, 0.0], [-1.714, -16.745, 0.0], [0.0, 0.0, 38.4]], "symbols": "Ti Ti Se Se Se Ti Se Ti Ti Ti Ti Ti Ti Se Ti Ti Se Ti Ti Ti Ti Ti Ti Se Ti Se Se Se Ti Ti Ti Ti Ti Ti Ti Se Ti Ti Se Ti Ti Ti Ti Ti Ti Ti Se Se Se Ti Se Ti Ti Ti Ti Ti Ti Se Ti Ti Se Ti Ti Ti Ti Ti Ti Se Ti Se Se Se Ti Ti Ti Ti Ti Ti Ti Se Ti Ti Se Ti Ti Ti Ti Ti Sc Al Al Al Sc Al Al Al Sc Al Al Al Sc Al Al Al Sc Al Al Al Sc Al Al Al Sc Al Al Al Sc Al Al Al Sc Al Al Al Sc Al Al Al Sc Al Al Al Sc Al Al Al Sc Al Al Al Sc Al Al Al Sc Al Al Al Sc Al Al Al Sc Al Al Al Sc Al Al Al Sc Al Al Al Sc Al Al Al", "substrate_atoms": 88, "positions_from_the_learned_potential_A": [[-3.43, -8.26, 7.93], [-3.43, -11.89, 8.12], [-5.15, -6.49, 7.66], [-5.14, -0.85, 7.97], [-5.14, -10.07, 8.35], [-3.43, -2.63, 8.65], [-3.43, -14.28, 8.81], [-5.14, -4.7, 9.51], [-5.14, -16.18, 9.35], [-5.14, -12.82, 10.17], [-5.14, -7.95, 10.07], [-3.43, -10.31, 10.37], [-5.14, -1.53, 10.56], [-3.43, -6.1, 10.82], [-3.43, -3.5, 11.38], [-3.43, -14.95, 11.41], [-3.43, -12.34, 12.07], [-3.43, -0.19, 12.16], [-3.43, -8.21, 12.35], [-5.14, -10.45, 12.69], [-5.14, -5.78, 12.72], [-5.14, -2.34, 13.34], [-5.14, -13.75, 13.45], [-3.43, -4.19, 13.94], [-3.43, -15.78, 14.22], [-5.14, -8.24, 14.21], [-3.43, -0.93, 14.69], [-5.16, -11.68, 14.94], [-3.43, -6.58, 15.02], [-3.45, -9.8, 15.43], [-5.13, -4.45, 15.85], [-3.47, -13.31, 16.03], [-5.26, -15.66, 16.34], [-5.14, -1.3, 16.62], [-5.22, -7.96, 16.87], [-3.41, -3.2, 17.25], [-5.2, -10.95, 17.43], [-3.45, -5.83, 17.83], [-5.23, -13.61, 17.96], [-3.42, -8.73, 18.75], [-3.46, -15.54, 18.29], [-3.31, -1.09, 18.69], [-4.98, -3.82, 19.25], [-3.48, -12.78, 19.59], [-6.86, -8.26, 7.93], [-6.86, -11.89, 8.12], [-1.72, -6.49, 7.66], [-1.71, -0.85, 7.97], [-1.71, -10.07, 8.35], [-6.86, -2.63, 8.65], [-6.86, -14.28, 8.81], [-1.71, -4.7, 9.51], [-1.71, -16.18, 9.35], [-1.72, -12.82, 10.17], [-1.72, -7.95, 10.07], [-6.86, -10.31, 10.37], [-1.71, -1.53, 10.56], [-6.86, -6.1, 10.82], [-6.86, -3.5, 11.38], [-6.86, -14.95, 11.41], [-6.86, -12.34, 12.07], [-6.86, -0.19, 12.16], [-6.86, -8.21, 12.35], [-1.71, -10.45, 12.69], [-1.71, -5.78, 12.72], [-1.71, -2.34, 13.34], [-1.71, -13.75, 13.45], [-6.86, -4.19, 13.94], [-6.86, -15.81, 14.14], [-1.72, -8.24, 14.21], [-6.85, -0.93, 14.69], [-1.75, -11.68, 14.96], [-6.85, -6.58, 14.98], [-6.88, -9.82, 15.39], [-1.68, -4.48, 15.87], [-6.89, -13.27, 16.03], [-1.61, -15.67, 16.34], [-1.69, -1.33, 16.58], [-1.62, -7.91, 16.84], [-6.81, -3.1, 17.37], [-1.85, -10.92, 17.52], [-6.69, -5.71, 17.64], [-1.74, -13.64, 17.91], [-6.91, -9.16, 18.99], [-6.77, -15.58, 18.64], [-0.21, -0.93, 19.2], [-1.74, -3.91, 19.04], [-7.1, -12.12, 19.3], [-0.15, -0.7, 30.74], [-2.37, -2.37, 30.68], [-6.92, -3.21, 29.32], [-2.28, -4.89, 29.31], [-2.37, -2.38, 27.76], [-0.15, -0.7, 27.83], [-2.29, -4.89, 26.38], [-6.92, -3.21, 26.38], [-0.15, -0.71, 24.98], [-2.39, -2.39, 24.89], [-7.01, -3.21, 23.52], [-2.36, -4.88, 23.48], [-2.48, -2.46, 21.92], [-0.18, -0.68, 22.09], [-3.22, -5.65, 20.77], [-6.93, -3.07, 20.86], [-4.6, -4.05, 30.74], [-6.83, -5.72, 30.68], [-4.52, -6.56, 29.32], [-6.74, -8.24, 29.31], [-6.83, -5.73, 27.76], [-4.6, -4.05, 27.83], [-6.75, -8.24, 26.38], [-4.51, -6.56, 26.38], [-4.64, -4.02, 24.96], [-6.88, -5.71, 24.85], [-4.59, -6.43, 23.41], [-6.72, -8.16, 23.48], [-7.01, -5.71, 21.79], [-4.79, -3.96, 22.08], [-1.41, -6.78, 19.33], [-5.31, -6.89, 19.6], [-2.2, -7.4, 30.74], [-4.43, -9.07, 30.68], [-2.12, -9.91, 29.32], [-4.34, -11.59, 29.31], [-4.43, -9.08, 27.76], [-2.2, -7.4, 27.83], [-4.35, -11.59, 26.38], [-2.11, -9.91, 26.38], [-2.23, -7.41, 24.84], [-4.43, -9.07, 24.86], [-2.14, -9.97, 23.41], [-4.3, -11.56, 23.32], [-4.42, -8.77, 21.97], [-1.73, -8.08, 21.5], [-4.91, -10.62, 20.01], [-2.2, -10.46, 20.33], [-6.66, -10.75, 30.74], [-2.03, -12.42, 30.68], [-6.58, -13.26, 29.32], [-1.94, -14.94, 29.31], [-2.03, -12.42, 27.76], [-6.66, -10.75, 27.83], [-1.95, -14.94, 26.38], [-6.57, -13.26, 26.38], [-6.65, -10.73, 24.87], [-2.03, -12.4, 24.93], [-6.53, -13.36, 23.73], [-1.87, -15.01, 23.55], [-1.77, -12.58, 22.13], [-6.8, -10.41, 21.78], [-1.89, -15.0, 20.51], [-5.79, -12.88, 21.32], [-4.26, -14.1, 30.74], [-6.49, -15.77, 30.68], [-4.18, -16.61, 29.32], [-4.68, -1.54, 29.31], [-6.49, -15.77, 27.76], [-4.26, -14.1, 27.83], [-4.69, -1.54, 26.38], [-4.17, -16.61, 26.38], [-4.2, -14.12, 24.97], [-6.44, -15.81, 24.94], [-4.16, -16.67, 23.48], [-4.73, -1.53, 23.46], [-6.44, -15.7, 22.05], [-3.93, -14.31, 22.06], [-4.85, -1.46, 20.7], [-4.1, -16.57, 20.7]], "relaxed_positions_A": [[-3.43, -8.26, 7.93], [-3.43, -11.89, 8.12], [-5.15, -6.49, 7.66], [-5.14, -0.85, 7.97], [-5.14, -10.07, 8.35], [-3.43, -2.63, 8.65], [-3.43, -14.28, 8.81], [-5.14, -4.7, 9.51], [-5.14, -16.18, 9.35], [-5.14, -12.82, 10.17], [-5.14, -7.95, 10.07], [-3.43, -10.31, 10.37], [-5.14, -1.53, 10.56], [-3.43, -6.1, 10.82], [-3.43, -3.5, 11.38], [-3.43, -14.95, 11.41], [-3.43, -12.34, 12.07], [-3.43, -0.19, 12.16], [-3.43, -8.21, 12.35], [-5.14, -10.45, 12.69], [-5.14, -5.78, 12.72], [-5.14, -2.34, 13.34], [-5.14, -13.75, 13.45], [-3.43, -4.19, 13.94], [-3.42, -15.79, 14.18], [-5.15, -8.24, 14.23], [-3.43, -0.93, 14.71], [-5.15, -11.66, 14.96], [-3.43, -6.57, 15.03], [-3.45, -9.78, 15.46], [-5.13, -4.47, 15.87], [-3.48, -13.3, 16.06], [-5.25, -15.66, 16.36], [-5.15, -1.25, 16.67], [-5.19, -7.9, 16.89], [-3.42, -3.16, 17.25], [-5.2, -10.91, 17.48], [-3.45, -5.79, 17.86], [-5.23, -13.59, 17.97], [-3.44, -8.77, 18.76], [-3.46, -15.53, 18.36], [-3.36, -1.04, 18.72], [-4.93, -3.8, 19.31], [-3.53, -12.8, 19.65], [-6.86, -8.26, 7.93], [-6.86, -11.89, 8.12], [-1.72, -6.49, 7.66], [-1.71, -0.85, 7.97], [-1.71, -10.07, 8.35], [-6.86, -2.63, 8.65], [-6.86, -14.28, 8.81], [-1.71, -4.7, 9.51], [-1.71, -16.18, 9.35], [-1.72, -12.82, 10.17], [-1.72, -7.95, 10.07], [-6.86, -10.31, 10.37], [-1.71, -1.53, 10.56], [-6.86, -6.1, 10.82], [-6.86, -3.5, 11.38], [-6.86, -14.95, 11.41], [-6.86, -12.34, 12.07], [-6.86, -0.19, 12.16], [-6.86, -8.21, 12.35], [-1.71, -10.45, 12.69], [-1.71, -5.78, 12.72], [-1.71, -2.34, 13.34], [-1.71, -13.75, 13.45], [-6.86, -4.19, 13.94], [-6.86, -15.78, 14.14], [-1.72, -8.24, 14.23], [-6.85, -0.93, 14.71], [-1.76, -11.66, 14.98], [-6.85, -6.57, 15.02], [-6.88, -9.8, 15.44], [-1.68, -4.48, 15.9], [-6.89, -13.26, 16.04], [-1.62, -15.64, 16.36], [-1.69, -1.28, 16.63], [-1.65, -7.88, 16.87], [-6.8, -3.09, 17.39], [-1.85, -10.89, 17.53], [-6.7, -5.69, 17.71], [-1.76, -13.61, 17.94], [-6.9, -9.12, 19.03], [-6.78, -15.54, 18.69], [-0.19, -0.92, 19.25], [-1.76, -3.86, 19.07], [-7.12, -12.13, 19.31], [-0.16, -0.7, 30.86], [-2.38, -2.37, 30.81], [-6.93, -3.21, 29.44], [-2.29, -4.89, 29.44], [-2.38, -2.38, 27.88], [-0.16, -0.7, 27.95], [-2.3, -4.89, 26.5], [-6.93, -3.21, 26.5], [-0.15, -0.71, 25.07], [-2.4, -2.39, 25.0], [-7.01, -3.21, 23.6], [-2.38, -4.88, 23.56], [-2.47, -2.47, 21.99], [-0.17, -0.69, 22.16], [-3.17, -5.59, 20.86], [-6.93, -3.1, 20.91], [-4.61, -4.05, 30.86], [-6.84, -5.72, 30.81], [-4.53, -6.56, 29.44], [-6.75, -8.24, 29.44], [-6.84, -5.72, 27.88], [-4.61, -4.05, 27.95], [-6.76, -8.24, 26.5], [-4.53, -6.56, 26.5], [-4.65, -4.03, 25.06], [-6.89, -5.72, 24.97], [-4.61, -6.43, 23.54], [-6.74, -8.16, 23.58], [-7.0, -5.74, 21.86], [-4.79, -3.97, 22.18], [-1.43, -6.78, 19.39], [-5.27, -6.89, 19.65], [-2.21, -7.4, 30.86], [-4.44, -9.07, 30.81], [-2.13, -9.91, 29.44], [-4.35, -11.58, 29.44], [-4.44, -9.07, 27.88], [-2.21, -7.39, 27.95], [-4.36, -11.59, 26.5], [-2.12, -9.91, 26.5], [-2.24, -7.41, 24.94], [-4.44, -9.06, 24.96], [-2.14, -9.95, 23.5], [-4.33, -11.57, 23.4], [-4.41, -8.77, 22.03], [-1.69, -8.1, 21.56], [-4.92, -10.63, 20.1], [-2.21, -10.47, 20.38], [-6.67, -10.74, 30.86], [-2.04, -12.42, 30.81], [-6.59, -13.26, 29.44], [-1.95, -14.93, 29.44], [-2.04, -12.42, 27.88], [-6.67, -10.74, 27.95], [-1.96, -14.94, 26.5], [-6.58, -13.26, 26.5], [-6.65, -10.73, 24.96], [-2.03, -12.4, 25.04], [-6.53, -13.36, 23.79], [-1.88, -15.01, 23.63], [-1.81, -12.55, 22.23], [-6.79, -10.43, 21.88], [-1.87, -14.97, 20.61], [-5.9, -12.96, 21.33], [-4.27, -14.09, 30.86], [-6.5, -15.77, 30.81], [-4.19, -16.61, 29.44], [-4.69, -1.54, 29.44], [-6.5, -15.77, 27.88], [-4.27, -14.09, 27.95], [-4.7, -1.54, 26.5], [-4.18, -16.61, 26.5], [-4.2, -14.11, 25.06], [-6.45, -15.81, 25.03], [-4.15, -16.66, 23.58], [-4.73, -1.54, 23.57], [-6.43, -15.72, 22.12], [-3.97, -14.28, 22.14], [-4.84, -1.48, 20.79], [-4.07, -16.59, 20.77]], "largest_force_eV_per_A": 0.031}, "notes_on_the_results": {"warnings": ["The joined cell has rearranged, moving an atom of Al in ScAl₃ by 2.5 Å, and another search could end elsewhere."]}, "run_times": ["structure search with the learned potential PET-MAD and D3 (168 atoms): 893 s on 16 vCPUs (AMD EPYC).", "r²SCAN+rVV10 relaxation of a slab in our DFT code, 7 runs (80 to 168 atoms): 54 to 909 s each on 16 vCPUs (AMD EPYC, Intel Xeon).", "r²SCAN+rVV10 single point of a slab in our DFT code, 7 runs (80 to 168 atoms): 34 to 500 s each on 16 vCPUs (AMD EPYC)."]}